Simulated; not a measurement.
{"material": "monolayer MoTe₂ on Ir(111)", "family": "contacts to monolayer semiconductors", "design": {"channel": "MoTe2", "contact": "Ir", "face": null}, "system": "monolayer MoTe₂ on Ir(111)", "channel": "MoTe₂", "contact": "Ir", "contact_structure": "fcc", "contact_face": "(111)", "method": "One unstrained sheet on a slab of the contact, relaxed in r²SCAN+rVV10 by our DFT code, with 0.1 eV of Gaussian smearing, from a structure that the learned potential PET-MAD had chosen and relaxed. The free sheet's HSE06 band edges, with spin–orbit shifts from r²SCAN in VASP, are placed by the electrostatic potential at the sheet's innermost atoms. The values are the cells' weighted mean.", "check_against_measurements": {"summary": "Against published spectra of 18 monolayers on clean conductors (such as those of Bruix et al.), hole barriers were 0.20 eV off (root mean square, and 0.64 at worst), and the change from one channel to another 0.13 eV off, while three monolayer transistors' electron barriers (Xing et al. and Liu et al.) were 0.16 to 0.63 eV under the calculated ones. The change from one contact to another is much less sure: in those spectra it was 0.23 eV off, no better than predicting no change (0.20), and in devices, mostly of thicker flakes that were calculated as one sheet, it was 0.34 eV off against 0.42, a gain that rests on one laboratory's series, with only 5 of 14 large calculated changes measured at half their size or more. One more measured contact gave no result, as its relaxation didn't settle. A later comparison, with one spectrum each of MoSSe, WSSe, PtTe₂, phosphorene, arsenene and PbI₂ (such as that of Sakano et al.), was worse: their hole barriers were 0.38 eV off (0.73 for phosphorene), and a change of channel 0.41 eV, against 0.73 for predicting none. Beyond those, only the dichalcogenides of Mo and W, PtSe₂, InSe and GaSe were compared. The other properties, the metallic compounds and most of the other contacts weren't.", "properties": {"electron barrier": {"bar": "missed, with an error of 0.23 eV in a change of contact in spectra, against 0.20 for predicting no change, though it met the bar in devices and, over all the spectra, for a change of channel", "least_change_taken_as_resolved": "0.45 eV"}, "hole barrier": {"bar": "missed, with an error of 0.23 eV in a change of contact in spectra, against 0.20 for predicting no change, though it met the bar in devices and, over all the spectra, for a change of channel", "least_change_taken_as_resolved": "0.45 eV"}}, "failed": {"a barrier's change between two contacts, against spectra": "an error in a change of 0.23 eV, against a bar of 0.40 and 0.20 for predicting no change, though it beat that against devices"}}, "limits": "This is an ideal, clean and static contact to an undoped sheet, unlike a metal that is evaporated straight onto one. The free sheet's edges are moved rigidly, which leaves out the contact's screening of the gap and the mixing of their states. Barriers read from transistors can be far lower. Only pure Fe, Co and Ni have spin, and no charge density wave is looked for, though a contact's free top layer can relax into one. The sheet can shift one thin slab's work function by up to about 0.3 eV.", "caution": "Some of these results are doubtful; see the notes after them.", "definitions": "The electron barrier is the sheet's conduction edge less the Fermi level, and the hole barrier the Fermi level less its valence edge. The spacing is between the two facing planes of atoms. The work of separation parts the two without letting either relax.", "free_sheet": {"structure": "2H", "lattice_A": [3.539, 3.539], "ionisation_energy_eV": 5.079, "electron_affinity_eV": 3.703}, "values": {"electron_barrier_eV": 0.789, "hole_barrier_eV": 0.587, "work_function_of_slab_underside_eV": 5.634, "vacuum_level_change_on_adding_sheet_eV": -1.242, "rigid_work_of_separation_J_per_m2": 1.448, "spacing_between_outer_planes_A": 2.506}, "cells": [{"contact_thickness": "4 planes", "contact_strains": [-0.0029, -0.0029], "area_A2": 75.92, "weight": 0.5, "values": {"electron_barrier_eV": 0.779, "hole_barrier_eV": 0.597, "work_function_of_slab_underside_eV": 5.612, "vacuum_level_change_on_adding_sheet_eV": -1.227, "rigid_work_of_separation_J_per_m2": 1.421, "spacing_between_outer_planes_A": 2.509}, "largest_force_eV_per_A": 0.025, "structure_from_learned_potential": {"cell_A": [[-1.769, 9.194, 0.0], [-7.078, -6.129, 0.0], [0.0, 0.0, 26.765]], "symbols": ["Mo", "Te", "Te", "Mo", "Te", "Te", "Mo", "Te", "Te", "Mo", "Te", "Te", "Mo", "Te", "Te", "Mo", "Te", "Te", "Mo", "Te", "Te", "Ir", "Ir", "Ir", "Ir", "Ir", "Ir", "Ir", "Ir", "Ir", "Ir", "Ir", "Ir", "Ir", "Ir", "Ir", "Ir", "Ir", "Ir", "Ir", "Ir", "Ir", "Ir", "Ir", "Ir", "Ir", "Ir", "Ir", "Ir", "Ir", "Ir", "Ir", "Ir", "Ir", "Ir", "Ir", "Ir", "Ir", "Ir", "Ir", "Ir", "Ir", "Ir", "Ir", "Ir", "Ir", "Ir", "Ir", "Ir"], "positions_A": [[-10.921, -0.522, 17.933], [-10.89, 1.509, 19.736], [-10.912, 1.545, 16.111], [-12.666, 2.556, 17.99], [-12.674, 4.605, 19.765], [-12.734, 4.598, 16.22], [-9.152, 2.568, 17.939], [-9.151, 4.586, 19.739], [-9.151, 4.586, 16.03], [-10.9, 5.601, 17.938], [-10.945, 7.631, 19.738], [-10.904, 7.636, 16.108], [-5.628, 2.562, 17.994], [-5.617, 4.619, 19.739], [-5.637, 4.583, 16.113], [-7.403, 5.594, 17.937], [-7.373, 7.631, 19.759], [-7.354, 7.69, 16.221], [-9.16, 8.653, 17.991], [-9.172, 10.719, 19.764], [-9.134, 10.677, 16.221], [0.005, 0.012, 13.544], [-0.894, 4.601, 13.579], [-1.764, 2.038, 13.543], [-2.65, -0.515, 13.577], [-3.545, -3.068, 13.554], [-2.658, 6.652, 13.555], [-3.531, 4.088, 13.554], [-4.407, 1.533, 13.635], [-5.318, -1.033, 13.635], [-6.202, -3.572, 13.544], [-6.188, 3.586, 13.578], [-7.085, 1.04, 13.637], [-7.372, 2.554, 11.367], [-6.488, -2.043, 11.367], [-0.295, 1.532, 11.367], [-1.18, -1.022, 11.367], [-3.834, 5.619, 11.367], [-1.18, 6.129, 11.367], [-2.064, 3.576, 11.367], [-2.949, 1.022, 11.367], [-3.834, -1.532, 11.367], [-4.718, -4.086, 11.367], [-4.718, 3.065, 11.367], [-5.603, 0.511, 11.367], [-5.898, 2.043, 9.18], [-5.013, -2.554, 9.18], [-5.898, -5.108, 9.18], [-1.474, 7.662, 9.18], [-2.359, 5.108, 9.18], [-6.783, -0.511, 9.18], [-0.59, 3.065, 9.18], [-1.474, 0.511, 9.18], [-2.359, -2.043, 9.18], [-5.013, 4.597, 9.18], [-3.244, 2.554, 9.18], [-4.129, 0.0, 9.18], [-4.424, 1.532, 7.0], [-5.308, 6.129, 7.0], [-6.193, 3.576, 7.0], [-7.078, 1.022, 7.0], [-7.962, -1.532, 7.0], [-5.308, -1.022, 7.0], [-6.193, -3.576, 7.0], [-7.078, -6.129, 7.0], [-2.654, 6.64, 7.0], [-3.539, 4.086, 7.0], [-1.769, 2.043, 7.0], [-2.654, -0.511, 7.0]]}, "structure_after_dft": {"cell_A": [[-1.769, 9.194, 0.0], [-7.078, -6.129, 0.0], [0.0, 0.0, 26.765]], "symbols": ["Mo", "Te", "Te", "Mo", "Te", "Te", "Mo", "Te", "Te", "Mo", "Te", "Te", "Mo", "Te", "Te", "Mo", "Te", "Te", "Mo", "Te", "Te", "Ir", "Ir", "Ir", "Ir", "Ir", "Ir", "Ir", "Ir", "Ir", "Ir", "Ir", "Ir", "Ir", "Ir", "Ir", "Ir", "Ir", "Ir", "Ir", "Ir", "Ir", "Ir", "Ir", "Ir", "Ir", "Ir", "Ir", "Ir", "Ir", "Ir", "Ir", "Ir", "Ir", "Ir", "Ir", "Ir", "Ir", "Ir", "Ir", "Ir", "Ir", "Ir", "Ir", "Ir", "Ir", "Ir", "Ir", "Ir"], "positions_A": [[-10.916, -0.516, 17.887], [-10.883, 1.512, 19.7], [-10.911, 1.536, 16.048], [-12.655, 2.546, 17.951], [-12.665, 4.613, 19.712], [-12.75, 4.597, 16.198], [-9.169, 2.555, 17.868], [-9.148, 4.591, 19.656], [-9.148, 4.59, 15.96], [-10.9, 5.628, 17.867], [-10.946, 7.634, 19.699], [-10.912, 7.647, 16.047], [-5.622, 2.575, 17.952], [-5.614, 4.628, 19.699], [-5.619, 4.591, 16.05], [-7.375, 5.59, 17.867], [-7.37, 7.626, 19.71], [-7.34, 7.709, 16.198], [-9.165, 8.652, 17.95], [-9.177, 10.727, 19.712], [-9.12, 10.663, 16.198], [0.006, 0.014, 13.559], [-0.899, 4.597, 13.586], [-1.76, 2.031, 13.558], [-2.647, -0.523, 13.585], [-3.546, -3.077, 13.583], [-2.662, 6.653, 13.583], [-3.524, 4.086, 13.584], [-4.4, 1.527, 13.637], [-5.325, -1.04, 13.636], [-6.208, -3.577, 13.558], [-6.186, 3.588, 13.586], [-7.085, 1.044, 13.637], [-7.372, 2.554, 11.387], [-6.488, -2.043, 11.387], [-0.295, 1.532, 11.387], [-1.18, -1.022, 11.387], [-3.834, 5.619, 11.387], [-1.18, 6.129, 11.387], [-2.064, 3.576, 11.387], [-2.949, 1.022, 11.387], [-3.834, -1.532, 11.387], [-4.718, -4.086, 11.387], [-4.718, 3.065, 11.387], [-5.603, 0.511, 11.387], [-5.898, 2.043, 9.199], [-5.013, -2.554, 9.199], [-5.898, -5.108, 9.199], [-1.474, 7.662, 9.199], [-2.359, 5.108, 9.199], [-6.783, -0.511, 9.199], [-0.59, 3.065, 9.199], [-1.474, 0.511, 9.199], [-2.359, -2.043, 9.199], [-5.013, 4.597, 9.199], [-3.244, 2.554, 9.199], [-4.129, 0.0, 9.199], [-4.424, 1.532, 7.021], [-5.308, 6.129, 7.021], [-6.193, 3.576, 7.021], [-7.078, 1.022, 7.021], [-7.962, -1.532, 7.021], [-5.308, -1.022, 7.021], [-6.193, -3.576, 7.021], [-7.078, -6.129, 7.021], [-2.654, 6.64, 7.021], [-3.539, 4.086, 7.021], [-1.769, 2.043, 7.021], [-2.654, -0.511, 7.021]]}}, {"contact_thickness": "5 planes", "contact_strains": [-0.0029, -0.0029], "area_A2": 75.92, "weight": 0.5, "values": {"electron_barrier_eV": 0.799, "hole_barrier_eV": 0.577, "work_function_of_slab_underside_eV": 5.656, "vacuum_level_change_on_adding_sheet_eV": -1.258, "rigid_work_of_separation_J_per_m2": 1.474, "spacing_between_outer_planes_A": 2.504}, "largest_force_eV_per_A": 0.038, "structure_from_learned_potential": {"cell_A": [[-1.769, 9.194, 0.0], [-7.078, -6.129, 0.0], [0.0, 0.0, 28.994]], "symbols": ["Mo", "Te", "Te", "Mo", "Te", "Te", "Mo", "Te", "Te", "Mo", "Te", "Te", "Mo", "Te", "Te", "Mo", "Te", "Te", "Mo", "Te", "Te", "Ir", "Ir", "Ir", "Ir", "Ir", "Ir", "Ir", "Ir", "Ir", "Ir", "Ir", "Ir", "Ir", "Ir", "Ir", "Ir", "Ir", "Ir", "Ir", "Ir", "Ir", "Ir", "Ir", "Ir", "Ir", "Ir", "Ir", "Ir", "Ir", "Ir", "Ir", "Ir", "Ir", "Ir", "Ir", "Ir", "Ir", "Ir", "Ir", "Ir", "Ir", "Ir", "Ir", "Ir", "Ir", "Ir", "Ir", "Ir", "Ir", "Ir", "Ir", "Ir", "Ir", "Ir", "Ir", "Ir", "Ir", "Ir", "Ir", "Ir"], "positions_A": [[-13.555, -1.0, 20.165], [-13.524, 1.033, 21.967], [-13.548, 1.07, 18.348], [-15.304, 2.08, 20.224], [-15.311, 4.133, 21.994], [-15.371, 4.12, 18.451], [-11.785, 2.094, 20.169], [-11.786, 4.111, 21.971], [-11.785, 4.112, 18.259], [-13.533, 5.126, 20.169], [-13.579, 7.155, 21.971], [-13.537, 7.16, 18.34], [-8.265, 2.089, 20.221], [-8.251, 4.142, 21.97], [-8.271, 4.112, 18.337], [-10.036, 5.118, 20.171], [-10.008, 7.155, 21.994], [-9.99, 7.212, 18.457], [-11.794, 8.177, 20.223], [-11.806, 10.245, 21.994], [-11.769, 10.199, 18.45], [0.005, 0.008, 15.81], [-0.893, 4.586, 15.875], [-1.779, 2.045, 15.78], [-2.649, -0.5, 15.776], [-3.541, -3.053, 15.789], [-2.66, 6.659, 15.87], [-3.547, 4.09, 15.815], [-4.418, 1.527, 15.778], [-5.303, -1.027, 15.814], [-6.198, -3.58, 15.791], [-6.184, 3.576, 15.786], [-7.06, 1.022, 15.872], [-7.372, 2.554, 13.615], [-6.488, -2.043, 13.615], [-0.295, 1.532, 13.615], [-1.18, -1.022, 13.615], [-3.834, 5.619, 13.615], [-1.18, 6.129, 13.615], [-2.064, 3.576, 13.615], [-2.949, 1.022, 13.615], [-3.834, -1.532, 13.615], [-4.718, -4.086, 13.615], [-4.718, 3.065, 13.615], [-5.603, 0.511, 13.615], [-5.898, 2.043, 11.392], [-5.013, -2.554, 11.392], [-5.898, -5.108, 11.392], [-1.474, 7.662, 11.392], [-2.359, 5.108, 11.392], [-6.783, -0.511, 11.392], [-0.59, 3.065, 11.392], [-1.474, 0.511, 11.392], [-2.359, -2.043, 11.392], [-5.013, 4.597, 11.392], [-3.244, 2.554, 11.392], [-4.129, 0.0, 11.392], [-4.424, 1.532, 9.172], [-5.308, 6.129, 9.172], [-6.193, 3.576, 9.172], [-7.078, 1.022, 9.172], [-7.962, -1.532, 9.172], [-5.308, -1.022, 9.172], [-6.193, -3.576, 9.172], [-7.078, -6.129, 9.172], [-2.654, 6.64, 9.172], [-3.539, 4.086, 9.172], [-1.769, 2.043, 9.172], [-2.654, -0.511, 9.172], [-2.949, 1.022, 7.0], [-3.834, 5.619, 7.0], [-4.718, 3.065, 7.0], [-5.603, 0.511, 7.0], [-6.488, -2.043, 7.0], [-3.834, -1.532, 7.0], [-4.718, -4.086, 7.0], [-7.372, 2.554, 7.0], [-1.18, 6.129, 7.0], [-2.064, 3.576, 7.0], [-0.295, 1.532, 7.0], [-1.18, -1.022, 7.0]]}, "structure_after_dft": {"cell_A": [[-1.769, 9.194, 0.0], [-7.078, -6.129, 0.0], [0.0, 0.0, 28.994]], "symbols": ["Mo", "Te", "Te", "Mo", "Te", "Te", "Mo", "Te", "Te", "Mo", "Te", "Te", "Mo", "Te", "Te", "Mo", "Te", "Te", "Mo", "Te", "Te", "Ir", "Ir", "Ir", "Ir", "Ir", "Ir", "Ir", "Ir", "Ir", "Ir", "Ir", "Ir", "Ir", "Ir", "Ir", "Ir", "Ir", "Ir", "Ir", "Ir", "Ir", "Ir", "Ir", "Ir", "Ir", "Ir", "Ir", "Ir", "Ir", "Ir", "Ir", "Ir", "Ir", "Ir", "Ir", "Ir", "Ir", "Ir", "Ir", "Ir", "Ir", "Ir", "Ir", "Ir", "Ir", "Ir", "Ir", "Ir", "Ir", "Ir", "Ir", "Ir", "Ir", "Ir", "Ir", "Ir", "Ir", "Ir", "Ir", "Ir"], "positions_A": [[-13.56, -1.008, 20.108], [-13.525, 1.023, 21.92], [-13.552, 1.043, 18.272], [-15.296, 2.057, 20.17], [-15.308, 4.124, 21.93], [-15.392, 4.11, 18.424], [-11.815, 2.074, 20.087], [-11.79, 4.1, 21.885], [-11.79, 4.102, 18.173], [-13.534, 5.136, 20.089], [-13.588, 7.142, 21.921], [-13.557, 7.153, 18.269], [-8.268, 2.088, 20.168], [-8.257, 4.136, 21.921], [-8.262, 4.105, 18.267], [-10.02, 5.092, 20.089], [-10.011, 7.135, 21.931], [-9.981, 7.213, 18.426], [-11.809, 8.157, 20.17], [-11.821, 10.237, 21.929], [-11.768, 10.169, 18.423], [0.008, 0.011, 15.808], [-0.904, 4.581, 15.865], [-1.785, 2.041, 15.784], [-2.648, -0.495, 15.782], [-3.545, -3.05, 15.815], [-2.658, 6.667, 15.864], [-3.551, 4.089, 15.809], [-4.413, 1.52, 15.784], [-5.302, -1.032, 15.809], [-6.202, -3.588, 15.815], [-6.177, 3.576, 15.815], [-7.053, 1.014, 15.864], [-7.372, 2.554, 13.624], [-6.488, -2.043, 13.624], [-0.295, 1.532, 13.624], [-1.18, -1.022, 13.624], [-3.834, 5.619, 13.624], [-1.18, 6.129, 13.624], [-2.064, 3.576, 13.624], [-2.949, 1.022, 13.624], [-3.834, -1.532, 13.624], [-4.718, -4.086, 13.624], [-4.718, 3.065, 13.624], [-5.603, 0.511, 13.624], [-5.898, 2.043, 11.41], [-5.013, -2.554, 11.41], [-5.898, -5.108, 11.41], [-1.474, 7.662, 11.41], [-2.359, 5.108, 11.41], [-6.783, -0.511, 11.41], [-0.59, 3.065, 11.41], [-1.474, 0.511, 11.41], [-2.359, -2.043, 11.41], [-5.013, 4.597, 11.41], [-3.244, 2.554, 11.41], [-4.129, 0.0, 11.41], [-4.424, 1.532, 9.2], [-5.308, 6.129, 9.2], [-6.193, 3.576, 9.2], [-7.078, 1.022, 9.2], [-7.962, -1.532, 9.2], [-5.308, -1.022, 9.2], [-6.193, -3.576, 9.2], [-7.078, -6.129, 9.2], [-2.654, 6.64, 9.2], [-3.539, 4.086, 9.2], [-1.769, 2.043, 9.2], [-2.654, -0.511, 9.2], [-2.949, 1.022, 7.028], [-3.834, 5.619, 7.028], [-4.718, 3.065, 7.028], [-5.603, 0.511, 7.028], [-6.488, -2.043, 7.028], [-3.834, -1.532, 7.028], [-4.718, -4.086, 7.028], [-7.372, 2.554, 7.028], [-1.18, 6.129, 7.028], [-2.064, 3.576, 7.028], [-0.295, 1.532, 7.028], [-1.18, -1.022, 7.028]]}}], "notes_on_the_results": {"notes": ["the sheet is chemically bound, by over 1 J/m², so mixed states may lie in its gap, and the barriers only say where the free sheet's edges would lie"]}, "run_times": ["starting structure from the learned potential PET-MAD, 2 runs (69 to 81 atoms): 43 to 50 s each on 16 vCPUs (Intel Xeon).", "r²SCAN+rVV10 relaxation in our DFT code, 2 runs (69 to 81 atoms): 321 to 1,561 s each on 16 vCPUs (AMD EPYC, Intel Xeon).", "r²SCAN+rVV10 single point in our DFT code, 2 runs (69 to 81 atoms): 114 to 196 s each on 60 vCPUs (AMD EPYC).", "r²SCAN+rVV10 single points on the whole and its two parts in our DFT code (69 atoms): 203 s on 16 vCPUs (AMD EPYC).", "r²SCAN+rVV10 single points on the whole and its two parts in our DFT code (81 atoms): 207 s on 16 vCPUs (AMD EPYC)."]}